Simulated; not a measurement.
{"formula": "MgCdZn2Se4", "space_group": "I-42m", "property": "point defect", "of": {"defect": "Cr on Mg's site"}, "method": {"name": "HSE06 supercell at one k-point, with the atoms held where r²SCAN+rVV10 left them after a search in PBEsol, and corrected for its size", "program": "VASP 6.6.1, with our DFT code for the band gap and the permittivities, and pydefect 0.10.1 for the correction", "known_error": "Twelve levels of V to Ni in five semiconductors, none an oxide or halide, lay 0.2 eV too near the valence band on average and up to 0.75."}, "notes": ["Charges from +4 to −2 were calculated, in a supercell of 48 atoms whose images lie 10.9 Å apart. There, at one mean-value k-point, away from Γ, VASP relaxed 38 defect structures with PBEsol, and then, with r²SCAN+rVV10, the best at each charge that the defect held. A relaxation stops, often at its first step in the second functional, once it is predicted to gain under 4 meV more in the first or 8 meV in the second, and that gain is counted. One that runs out of steps may have up to 50 meV left. The size correction (after Kumagai and Oba) uses a static permittivity of 8.7 to 8.8 by axis.", "VASP then ran HSE06 on five of the defect's structures and on the perfect cell, with the atoms held. Those are the states that were stable in r²SCAN or might become so, with any other spin that lay lowest in PBEsol but that neither of the two could hold, and the hybrid hasn't tested any other charge. The valence-band top is the perfect cell's highest level, moved by r²SCAN's step from its k-point to the true top, and the gap of 2.4 eV is HSE06's by our DFT code.", "Where Cr has a partly filled d or f shell, its levels are less sure, since its structures and spins come from semilocal functionals, and a hybrid too can misplace such a shell.", "Only the nearest neighbours are listed, so longer bonds may be left out.", "The remaining notes are on the crystal's structure and ground state.", "The gap in r²SCAN+rVV10 is typically 20 to 30% too narrow, by our tests."], "caution": "Some of these results are doubtful; see the notes after them.", "structure": {"cell": {"a": 5.795, "c": 11.774}, "sites": [["Mg", "2a", 0, 0, 0], ["Cd", "2b", 0, 0, 0.5], ["Zn", "4d", 0, 0.5, 0.25], ["Se", "8i", 0.2438, 0.2438, 0.1343]], "relaxed_in": "r²SCAN+rVV10", "starting_structure": "a calculated one from the Alexandria database"}, "values": {"host_band_gap_eV": 2.43, "stable_charges": [1, 0, -1], "transition_levels": [{"charges": "+1/0", "above_valence_band_eV": 0.71, "below_conduction_band_eV": 1.72}, {"charges": "0/-1", "above_valence_band_eV": 2.42, "below_conduction_band_eV": 0.01}]}, "ground_state": {"method": "r²SCAN+rVV10", "program": "our DFT code", "energy_above_hull_meV_per_atom": 22, "magnetic_order": "none"}, "notes_on_the_results": {"notes": ["As the Fermi level rises through the gap, the defect's charge goes from +1 to 0, then −1. (+1/0) lies 0.71 eV above the valence-band top and 1.72 eV below the conduction-band bottom. (0/−1) lies 2.42 eV above the valence-band top and 0.01 eV below the conduction-band bottom.", "Counting from the valence-band top, the study from r²SCAN+rVV10's energies, in the same gap, has (+2/+1) at 0.08 eV; (+1/0) at 1.00 eV; (0/−1) at 2.27 eV.", "At a charge of +1, with three unpaired electrons and 88% of the atoms' spin on one Cr, it has 4 Se at 2.46 Å, where Mg had 4 Se at 2.55 Å. At a charge of 0, with four unpaired electrons and 95% of the atoms' spin on one Cr, it has 4 Se at 2.51 to 2.55 Å, where Mg had 4 Se at 2.55 Å. At a charge of −1, with five unpaired electrons and 95% of the atoms' spin on one Cr, it has 4 Se at 2.55 Å, where Mg had 4 Se at 2.55 Å.", "In HSE06 some of the charge is in a band at a charge of +4, so that state is left out.", "The level (0/−1) lies so near the conduction-band bottom that the charge −1 may not be stable. HSE06 often makes so wide a gap too narrow, by a few tenths of an eV or, in the widest, by over 2 eV, so levels may lie further from one edge or both than is given, and one just inside the true gap may be missed."]}, "run_times": {"this_property": ["Our DFT code, r²SCAN single point, 2 runs (8 atoms): 9 s (75 k-points) and 13 s (200 k-points) on 4 vCPUs (AMD EPYC).", "Our DFT code, r²SCAN single point with band energies, 2 runs (8 atoms, 75 k-points): 9 s (bands at 3 k-points) and 21 s (bands at 49 k-points) on 4 vCPUs (AMD EPYC).", "Our DFT code, HSE06 single point with band energies (8 atoms, 75 k-points, bands at 1 k-point): 51 s on 16 vCPUs (AMD EPYC).", "Our DFT code, r²SCAN single point with band energies (8 atoms, 5×5×5 k-mesh, bands at 4 k-points): 11 s on 4 vCPUs (AMD EPYC).", "Our DFT code, r²SCAN DFPT Γ-point phonons, permittivity and Born charges with their ground state (8 atoms, 75 k-points, 6×6×6 k-mesh for the density and further k-points of its own for the field's response): 40 s on 16 vCPUs (AMD EPYC).", "pydefect, finite-size charge corrections, 42 runs: 1 to 4 s each on 4 vCPUs (AMD EPYC), summing to 93 s.", "Its runs, timed or not, include those on the perfect crystal, and the semilocal search for the defect's structures."]}}